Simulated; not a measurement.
{"formula": "Nd7VO4Se8", "space_group": "Pbam", "property": "orbital make-up of the electronic states", "method": {"name": "r²SCAN, with Löwdin's projections of the states", "program": "our DFT code", "known_error": "In our tests on 61 crystals, our DFT code and VASP agreed within 0.05 eV on a centre and 1 point on a share nine times in ten, but another choice of orbitals often changes a share by 10 to 60% of itself, and typically moves a centre by 0.1 eV, or by 0.3 for an early metal's d and 0.7 for a metal's p."}, "notes": ["Our DFT code projects the states on free atoms' orbitals, made orthogonal by Löwdin's method, and our own script averages over energy, so counts and shares are approximate.", "A shell's centre is the mean energy of the middle 80% of its filled states, over all its element's atoms, and its marks are the means around their 10% and 90% points. Its count includes its share of the bonds, so a formally empty shell has one too.", "What a shell has below the lowest energy that is counted, as in the 2s bands of N, O and F, is left out, so its count can be short.", "Energies are from the valence-band top, and states are counted down to −12 eV. A shell may have gaps between its marks, so its centre is a mean and needn't be a level. Weight in a distant band can pull a mark far out, and the centre too.", "The shares of the highest filled and the lowest empty state are means over any states that are degenerate with them. Those within 0.3 eV can differ, since a flatter band nearby can outweigh that state.", "The rest of the states lies in shells that aren't named, such as most elements' outer s, or in no orbital, as between the atoms. Most metals' empty p shells aren't projected on, so their neighbours' counts and shares take in part of that weight.", "The d shell of Nd is wide enough to take in part of the neighbours' states, so its weight in the filled states can be too high.", "These states are calculated without spin–orbit coupling, which would split Se 4p.", "The remaining notes are on the crystal's structure and ground state.", "Nd is calculated as trivalent, with its 4f electrons held in the core, so their moment and levels are left out. Its PAW file is pslibrary's, regenerated with an added f projector that was set by agreement with VASP.", "r²SCAN can choose the wrong magnetic order, or give one to a crystal that really has none."], "caution": "The crystal's structure or ground state is in some doubt; see the notes after the results.", "values": {"filled_shells": {"Nd 5d": {"electrons_per_atom": 1.4, "centre_eV": -3.29, "lower_mark_eV": -4.8, "upper_mark_eV": -1.7}, "V 3d": {"electrons_per_atom": 3.3, "centre_eV": -2.06, "lower_mark_eV": -5.0, "upper_mark_eV": -0.1}, "O 2p": {"electrons_per_atom": 4.9, "centre_eV": -4.0, "lower_mark_eV": -5.1, "upper_mark_eV": -2.3}, "Se 4p": {"electrons_per_atom": 4.7, "centre_eV": -2.5, "lower_mark_eV": -4.0, "upper_mark_eV": -1.3}}, "shares_within_0.3_eV_of_the_valence_band_top_percent": {"V 3d": 75, "O 2p": 13, "Se 4p": 7, "Nd 5d": 4, "the rest": 1}, "shares_within_0.3_eV_of_the_conduction_band_bottom_percent": {"V 3d": 80, "O 2p": 10, "Nd 5d": 6, "Se 4p": 3, "the rest": 1}, "shares_of_the_highest_filled_state_percent": {"V 3d": 72, "O 2p": 11, "Se 4p": 11, "Nd 5d": 4, "the rest": 2}, "shares_of_the_lowest_empty_state_percent": {"V 3d": 80, "O 2p": 12, "Nd 5d": 6, "the rest": 1}, "other_spins_edge_below_the_valence_band_top_eV": 0.81, "other_spins_edge_above_the_conduction_band_bottom_eV": 0.39, "top_and_bottom_have_opposite_spins": false}, "structure": {"cell": {"a": 14.449, "b": 15.727, "c": 4.035}, "sites": [["Nd", "2a", 0, 0, 0], ["Nd", "4g", 0.2098, 0.3822, 0], ["Nd", "4h", 0.0066, 0.3117, 0.5], ["Nd", "4h", 0.2194, 0.1635, 0.5], ["V", "2c", 0, 0.5, 0], ["O", "4g", 0.0446, 0.3836, 0], ["O", "4h", 0.1722, 0.3121, 0.5], ["Se", "4g", 0.0696, 0.1731, 0], ["Se", "4g", 0.1566, 0.7351, 0], ["Se", "4h", 0.1176, 0.531, 0.5], ["Se", "4h", 0.1455, 0.9719, 0.5]], "relaxed_in": "r²SCAN", "starting_structure": "a measured one from the Crystallography Open Database"}, "ground_state": {"method": "r²SCAN", "program": "our DFT code", "energy_above_hull_meV_per_atom": 0, "magnetic_order_without_4f_moments": "ferromagnetic", "kind_of_order_is_decided_in_this_method": false}, "notes_on_the_results": {"notes": ["The remaining notes are on the crystal's structure and ground state.", "The magnetic order is undecided, since the lowest states are too close to rank with confidence.", "Without a U, the gap in r²SCAN of a compound with moments on an open d shell can be several times too narrow."]}, "run_times": {"this_property": ["Our DFT code, r²SCAN single point with density of states (40 atoms, 63 k-points, 224-point k-mesh for the density of states, spin-polarised): 9.2 min on 16 vCPUs (AMD EPYC)."]}}